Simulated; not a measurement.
{"material": "amorphous Ge₁₁Se₈₉", "nominal_atomic_percent": {"Ge": 11.0, "Se": 89.0}, "how_its_cells_were_made": "A learned potential (a NEP) cooled 6 melts of about 100 atoms (starting temperature 1200 K) at 0.7 K/ps, under 0.3 GPa, and another, PET-MAD, annealed them. VASP, in r²SCAN+rVV10 without spin, then relaxed each glass's atoms and volume at 0 K. The melts were cooled under a load, which was chosen to bring six trial glasses near their measured densities. So fast a quench leaves more disorder than a real glass has, and the composition may really crystallise or unmix.", "cell": "Number 6 of 6. One cell's values scatter about the glass's.", "atoms_in_the_cell": {"Ge": 11, "Se": 89}, "structure": {"method": "A learned potential's quench, last relaxed in r²SCAN+rVV10 by our DFT code.", "cubic_cell_side_angstrom": 14.59, "positions_angstrom": {"Ge": [[9.74, 9.69, 1.83], [4.94, 5.24, 5.54], [5.15, 12.1, 1.11], [6.47, 14.45, 7.74], [4.16, 6.34, 14.46], [11.99, 1.6, 5.02], [5.52, 2.72, 7.86], [7.26, 11.03, 7.98], [2.41, 12.96, 2.23], [13.23, 14.08, 7.83], [11.56, 12.88, 5.08]], "Se": [[12.87, 3.7, 4.35], [4.1, 3.13, 13.26], [7.04, 1.25, 12.19], [4.3, 12.5, 11.39], [0.38, 11.82, 1.91], [0.79, 8.53, 10.8], [7.24, 13.14, 1.7], [11.67, 5.09, 8.57], [5.8, 4.8, 8.98], [13.61, 10.22, 13.5], [0.41, 3.79, 10.79], [1.82, 6.92, 9.42], [3.36, 1.87, 2.68], [3.8, 10.51, 10.3], [5.54, 1.42, 3.47], [13.1, 8.11, 1.94], [2.65, 9.26, 12.01], [13.18, 14.34, 4.15], [9.0, 10.69, 6.38], [2.34, 5.17, 10.89], [11.0, 13.82, 13.89], [7.64, 3.71, 3.77], [9.37, 13.85, 4.94], [13.43, 4.17, 0.53], [10.33, 8.17, 10.82], [0.13, 2.65, 1.71], [9.9, 4.66, 1.11], [9.64, 4.89, 3.47], [2.5, 8.43, 2.35], [7.56, 1.83, 7.0], [13.28, 13.5, 13.69], [6.71, 0.81, 1.52], [0.4, 4.44, 7.38], [5.47, 10.36, 14.12], [7.87, 7.35, 0.37], [5.28, 6.94, 12.41], [10.59, 2.21, 11.88], [9.06, 9.3, 14.19], [5.84, 3.24, 11.72], [4.02, 11.42, 3.1], [5.66, 13.31, 5.81], [4.06, 3.08, 6.01], [8.95, 7.99, 8.92], [12.0, 1.48, 7.38], [1.11, 14.03, 10.45], [0.46, 9.8, 5.35], [4.71, 7.99, 1.57], [0.48, 3.55, 5.25], [10.89, 7.79, 2.67], [8.73, 2.13, 13.48], [3.56, 13.64, 0.27], [9.89, 1.32, 3.92], [0.85, 14.05, 6.89], [8.12, 8.9, 5.11], [9.57, 11.35, 11.5], [4.69, 0.84, 9.01], [1.23, 1.53, 14.49], [13.92, 7.78, 5.42], [1.8, 6.26, 14.22], [2.08, 9.6, 7.06], [9.5, 2.49, 9.87], [13.25, 7.97, 14.21], [5.1, 11.39, 7.06], [11.96, 12.16, 7.3], [11.18, 11.57, 1.87], [13.36, 13.76, 10.21], [2.01, 0.25, 3.68], [1.76, 12.72, 8.62], [9.53, 4.82, 9.57], [11.96, 8.32, 6.75], [11.39, 2.93, 0.74], [7.4, 6.12, 13.06], [11.48, 10.17, 10.61], [6.27, 11.94, 12.53], [7.64, 9.83, 3.03], [11.07, 6.2, 6.57], [3.94, 8.68, 5.97], [14.14, 1.03, 12.98], [6.72, 5.74, 7.02], [1.65, 6.3, 2.0], [10.16, 13.58, 11.68], [6.98, 9.17, 9.46], [7.83, 13.07, 9.09], [6.03, 5.44, 3.42], [2.97, 6.51, 5.7], [1.07, 10.85, 14.37], [0.78, 2.56, 8.87], [4.92, 4.19, 0.63], [11.92, 10.84, 3.99]]}}, "density": {"method": "The volume that VASP's r²SCAN+rVV10 gave after the learned potential's quench.", "known_error": "It was about 4% under the measured density in 32 chalcogenide glasses and films.", "g_per_cm3": 4.19}, "thermal_conductivity": {"method": "Calculated by the harmonic theory of Allen and Feldman, in r²SCAN+rVV10 without spin, by our plane-wave PAW DFT code. That relaxed the cell's atoms again at its volume, to 0.003 eV/Å, and found its force constants by perturbation theory, at 300 eV and Γ. They were interpolated to 4×4×4 wavevectors, with the long-ranged forces of the Born charges. A mode's diffusivity sums its couplings to the others by the heat flux, and we gave that sum's delta function a Gaussian's standard deviation of 0.36 meV, which is four spacings of the lower half of the modes. The modes have Bose–Einstein statistics, and the structure is frozen at every temperature. Anharmonicity, the long free paths of sound waves, any electrons' heat and a film's interfaces are left out.", "known_error": "It usually reads low, and it failed its check on changes. For about 35 chalcogenide glasses and films at room temperature, it gave a median of about 0.75 of the measured value, and 0.6 to 1.15 for eight in ten. Most bulk selenides read about 0.7, as did Ge₂Sb₂Te₅, the best-measured film, while one laboratory's films and two Te-rich glasses mostly read high. It followed the changes among bulk Ge–Ga–Se glasses, but among like tellurides it did worse than assuming none. Other temperatures are unchecked, and many such glasses soften or crystallise below 600 K.", "at_300_k_w_per_m_k": 0.127, "along_x_y_and_z_at_300_k_w_per_m_k": [0.13, 0.139, 0.111], "by_temperature_w_per_m_k": {"100 K": 0.117, "150 K": 0.123, "200 K": 0.125, "250 K": 0.126, "300 K": 0.127, "400 K": 0.127, "500 K": 0.128, "600 K": 0.128}}, "dielectric_response": {"method": "Perturbation theory in r²SCAN+rVV10 by our DFT code, on one shifted k-point, with the ions' part from the harmonic modes at Γ. One soft mode can dominate that part in a cell.", "known_error": "These weren't checked against measurements, and defect levels in a quenched cell's gap can inflate them. In 99 chalcogenide cells the electronic constant was a median 6% above that of a method in VASP, and the static one 9%.", "electronic_dielectric_constant": 6.58, "static_dielectric_constant": 7.77, "mean_born_charges_e": {"Ge": 2.25, "Se": -0.28}}, "run_times": ["r²SCAN+rVV10 relaxation, perturbation theory with a field and Allen–Feldman sums in our DFT code (100 atoms): 1,087 s on 16 vCPUs (AMD EPYC)."]}